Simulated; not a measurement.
{"formula": "Ag2Au8In3", "space_group": "C2/m", "property": "Bader charges", "method": {"name": "r²SCAN, with Bader's analysis of the density", "program": "our DFT code", "known_error": "In our tests on over 100 crystals, our DFT code's and VASP's mean charges of an element differed by 0.01 e in the median, and by about 0.3 e at most, in perchlorates, where our DFT code's match a calculation with all the electrons."}, "notes": ["Sites are numbered by element in the order of the structure's list, and are given only where an element's atoms differ by 0.05 e or more.", "A Bader charge is not an oxidation state: in a salt it's usually smaller, and in an alloy it also counts how the atoms share the space.", "Our own script averages the atoms' charges, and gives any maximum of the density on a bond between two like atoms of a non-metal or metalloid to those atoms.", "Electrons between the atoms, as in an electride, count as an atom's unless the density has a maximum there.", "The values leave out spin–orbit coupling."], "values": {"mean_charges_e": {"Ag": 0.18, "Au": -0.36, "In": 0.84}, "charges_of_unlike_sites_e": {"Au1": -0.41, "Au2": -0.31, "Au3": -0.36}, "mean_basin_volumes_Å3": {"Ag": 16.2, "Au": 20.7, "In": 16.9}}, "structure": {"cell": {"a": 10.5, "b": 9.681, "c": 5.261, "beta": 111.37}, "sites": [["Ag", "4i", 0.2893, 0, 0.1209], ["Au", "4i", 0.1448, 0, 0.5537], ["Au", "4i", 0.427, 0, 0.7031], ["Au", "8j", 0.1675, 0.2524, 0.1636], ["In", "2a", 0, 0, 0], ["In", "4h", 0, 0.2555, 0.5]], "relaxed_in": "r²SCAN", "starting_structure": "a calculated one from the Alexandria database"}, "ground_state": {"method": "r²SCAN", "program": "our DFT code", "energy_above_hull_meV_per_atom": 74, "magnetic_order": "none"}, "run_times": {"this_property": ["Our DFT code, r²SCAN single point with Bader charges (13 atoms, 350 k-points): 21 s on 16 vCPUs (AMD EPYC)."]}}